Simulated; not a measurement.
{"formula": "La6Rh20P13", "space_group": "P-3", "property": "relaxed structure and formation energy", "method": {"name": "r²SCAN", "program": "dft", "known_error": "On compounds other than oxides and halides in our tests, it missed measured formation enthalpies by 0.06 eV per atom and volumes by 1.6% on average. Its competing phases and elements may have used any of our builds. Put on one zero, their energies agreed within 0.13 meV per atom in nine of ten, but about one magnetic run in fifty ended in another state."}, "notes": ["A learned potential took the relaxation's first steps, and DFT finished it. No distortion of lower symmetry was looked for, except any that an order of spins or orbitals brings, so the crystal may be unstable against one.", "The hull is built from a list of measured and predicted phases of these elements, in the same method. Most of those were relaxed by a learned potential and then loosely by DFT, which in a few left the potential's cell as it was.", "In our tests the cohesive energies of 22 transition metals missed by 0.4 eV per atom on average, and a compound carries its elements' errors in proportion.", "The states at the Fermi level are averaged over about 0.1 eV.", "A label such as Rh1 counts that element's sites, in the structure's order.", "The formation energy is relative to double hcp La, fcc Rh and black P (measured enthalpies usually start from red P or else from white P, which lies higher).", "Our list of phases has no other structure of this formula, so none was compared."], "structure": {"cell": {"a": 13.501, "c": 3.954}, "sites": [["La", "6g", 0.1886, 0.4708, 0.2479], ["Rh", "2d", "1/3", "2/3", 0.7499], ["Rh", "6g", 0.0249, 0.5848, 0.2481], ["Rh", "6g", 0.075, 0.7518, 0.7438], ["Rh", "6g", 0.0916, 0.9084, 0.2463], ["P", "1a", 0, 0, 0], ["P", "6g", 0.0501, 0.2772, 0.7445], ["P", "6g", 0.1319, 0.6131, 0.7488]], "relaxed_in": "r²SCAN", "before_relaxation": {"source": "a guess, made by putting other elements into another crystal's structure, and relaxing or resizing it with learned potentials", "space_group": "P-3", "cell": {"a": 13.522, "c": 3.939}, "sites": [["La", "6g", 0.1917, 0.4747, 0.2481], ["Rh", "2d", "1/3", "2/3", 0.7479], ["Rh", "6g", 0.0205, 0.5835, 0.2486], ["Rh", "6g", 0.0748, 0.7505, 0.7453], ["Rh", "6g", 0.0917, 0.9081, 0.2463], ["P", "1a", 0, 0, 0], ["P", "6g", 0.0523, 0.2767, 0.745], ["P", "6g", 0.1314, 0.6131, 0.7486]]}}, "values": {"formation_energy_eV_per_atom": -1.133, "energy_above_hull_meV_per_atom": 4, "cohesive_energy_eV_per_atom": 5.66, "band_gap_eV": 0.0, "states_at_fermi_level_per_eV_per_atom": 0.65, "unenhanced_sommerfeld_coefficient_mJ_per_K2_per_mol_of_atoms": 1.54, "density_g_per_cm3": 8.76, "volume_Å3_per_atom": 16.0, "magnetic_order": "none", "dimensions_of_bonding": 3, "is_polar": false, "nearest_neighbours_Å": {"Rh–P": 2.27, "La–P": 3.05}, "neighbours": {"La": "6 P at 3.05 to 3.13 Å, 10 Rh at 3.09 to 3.42 Å and 2 La at 3.95 Å [LaP₆ trigonal prism; 1 more P at 3.89 Å]", "Rh1": "3 P at 2.44 Å and 6 La (3 at 3.09 and 3 at 3.10 Å) [RhP₃ trigonal plane]", "Rh2": "4 P at 2.36 to 2.53 Å, 4 Rh (1 at 2.80, 2 at 2.83 and 1 at 2.85 Å) and 4 La (1 at 3.25, 2 at 3.27 and 1 at 3.29 Å) [RhP₄ tetrahedron, angles 107 to 113°]", "Rh3": "4 P at 2.35 to 2.54 Å, 5 Rh at 2.79 to 2.83 Å and 3 La (1 at 3.17, 1 at 3.19 and 1 at 3.32 Å) [RhP₄ tetrahedron, angles 104 to 116°]", "Rh4": "4 P at 2.27 to 2.56 Å, 7 Rh at 2.79 to 2.93 Å and 1 La at 3.42 Å", "P1": "6 Rh at 2.35 Å", "P2": "7 Rh at 2.27 to 2.56 Å and 2 La at 3.05 and 3.07 Å", "P3": "5 Rh at 2.35 to 2.44 Å and 4 La (2 at 3.11, 1 at 3.12 and 1 at 3.13 Å)"}, "lowest_mixture_of_other_formulas": [{"formula": "La7Rh17P12", "space_group": "C2/m", "share_of_atoms": 0.791, "formation_energy_eV_per_atom": -1.214, "structure_is_by_analogy": true}, {"formula": "Rh2P", "space_group": "Fm-3m", "share_of_atoms": 0.209, "formation_energy_eV_per_atom": -0.844, "structure_is_from": "the Materials Project"}], "energy_above_that_mixture_meV_per_atom": 4}, "notes_on_the_results": {"notes": ["Through its 6 P, La shares faces with 2 La, edges with 2 La and 10 Rh, and corners with 4 La (La–P–La 133°) and 14 Rh. Through its 3 to 4 P, each Rh shares edges with 1 to 6 La and 0 to 5 Rh, and corners with 0 to 6 La and 10 to 13 Rh (Rh–P–Rh 75 to 180°).", "The relaxed crystal is itself among the listed phases, one built by analogy with a form of U₆Rh₂₀P₁₃.", "No lower state came from starting with parallel or opposed spins."]}, "run_times": {"relaxation_and_ground_state": ["The learned potential PET-MAD, first guess at the structure, which DFT may not use (39 atoms): 12 s on 4 vCPUs (AMD EPYC).", "r²SCAN single point, 12 runs: from 17 s (39 atoms, 81 k-points, light settings) to 3.3 min (78 atoms, 36 k-points, spin-polarised, light settings) on 16 vCPUs (Intel Xeon), summing to 12 min.", "r²SCAN relaxation (39 atoms, 63 k-points, 6 steps): 53 s on 16 vCPUs (Intel Xeon).", "r²SCAN single point with band energies (39 atoms, 72 k-points, bands at 104 k-points): 71 s on 16 vCPUs (Intel Xeon).", "Together these used 3.8 vCPU-hours."]}}